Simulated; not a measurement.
{"formula": "CaLaCoNbO6", "space_group": "Pc", "property": "magnetic ground state among collinear orders", "method": {"name": "r²SCAN+U (U = 2.3 eV on Co)", "program": "dft", "known_error": "On oxides and halides with a U in our tests, it told rightly whether a magnet has a net moment or is an antiferromagnet in 158 of 184, missed measured ordered moments by 0.3 μB on average, and gave an order to 10 of 11 that really have none. Its competing phases and elements may have used any of our builds. Put on one zero, their energies agreed within 0.13 meV per atom in nine of ten, but about one magnetic run in fifty ended in another state."}, "notes": ["The moments are spins alone, and a site's is that within a sphere whose radius is about 0.4 of its atom's shortest bond.", "A label such as O2 counts that element's sites, in the structure's order.", "In our tests on oxides, the gap in r²SCAN with a U missed measured ones by 0.5 eV on average, and was about as often too wide as too narrow."], "caution": "Some of these results are doubtful; see the notes after them.", "structure": {"cell": {"a": 5.535, "b": 5.682, "c": 9.631, "beta": 124.93}, "sites": [["Ca", "2a", 0, 0.1965, 0], ["La", "2a", 0.4733, 0.2961, 0.4967], ["Co", "2a", 0.2339, 0.2513, 0.7484], ["Nb", "2a", 0.7329, 0.2464, 0.2465], ["O", "2a", 0.0649, 0.0468, 0.2926], ["O", "2a", 0.3978, 0.4435, 0.2018], ["O", "2a", 0.4852, 0.0361, 0.6982], ["O", "2a", 0.5884, 0.2768, 0.0056], ["O", "2a", 0.8895, 0.2168, 0.4907], ["O", "2a", 0.9784, 0.4652, 0.8007]], "relaxed_in": "r²SCAN+U (U = 2.3 eV on Co)", "starting_structure": "a calculated one from the Materials Project"}, "values": {"magnetic_order": "antiferromagnetic", "kind_of_order_is_decided_in_this_method": true, "net_moment_μB_per_formula_unit": 0.0, "site_moments_μB": {"Co": [2.62, -2.62], "O2": [0.03, -0.03], "O3": [0.03, -0.03], "O6": [0.03, -0.03]}, "list_of_orders": [{"order": "the ground state's order (spins opposed in all of the Co–Co pairs at 5.53 Å, half at 5.60 Å and none at 5.68 Å)", "energy_meV_per_magnetic_atom": -6.0}, {"order": "spins opposed in none of the Co–Co pairs at 5.53 Å, half at 5.60 Å and all at 5.68 Å", "energy_meV_per_magnetic_atom": -5.3}, {"order": "spins opposed in all of the Co–Co pairs at 5.53 Å, half at 5.60 Å and all at 5.68 Å", "energy_meV_per_magnetic_atom": -2.4}, {"order": "spins opposed in none of the Co–Co pairs at 5.53 Å, half at 5.60 Å and none at 5.68 Å", "energy_meV_per_magnetic_atom": -2.1}, {"order": "parallel spins", "energy_meV_per_magnetic_atom": 0}]}, "ground_state": {"method": "r²SCAN+U", "program": "dft", "energy_above_hull_meV_per_atom": 0}, "notes_on_the_results": {"notes": ["By their coarse meshes of k-points, the list's energies can be several meV off.", "Spins are opposed in all of the Co–Co pairs at 5.53 Å and in half at 5.60 Å. The spins form alternating (1 0 −2) layers, 4.5 Å apart.", "This is the lowest state found from 13 collinear starts. The list's distances and energies, per Co, are from rougher runs with fewer k-points, on the structure relaxed from parallel spins. With the full k-points, and relaxed only where that promised a gain, this state lies 6.0 meV per Co below parallel spins. Relaxing this order promised next to no gain, so its structure is the one to which the parallel start relaxed. The list leaves out further states, from −0.9 up.", "The electrons with a U may settle in several states, and this is the lowest that a search found in this cell."]}}